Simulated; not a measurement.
{"formula": "YAl3", "space_group": "Pm-3m", "property": "orbital make-up of the electronic states", "method": {"name": "r²SCAN, with Löwdin's projections of the states", "program": "our DFT code", "known_error": "In our tests on 61 crystals, our DFT code and VASP agreed within 0.05 eV on a centre and 1 point on a share nine times in ten, but another choice of orbitals often changes a share by 10 to 60% of itself, and typically moves a centre by 0.1 eV, or by 0.3 for an early metal's d and 0.7 for a metal's p."}, "notes": ["Our DFT code projects the states on free atoms' orbitals, made orthogonal by Löwdin's method, and our own script averages over energy, so counts and shares are approximate.", "A shell's centre is the mean energy of the middle 80% of its filled states, over all its element's atoms, and its marks are the means around their 10% and 90% points. Its count includes its share of the bonds, so a formally empty shell has one too.", "Energies are from the Fermi level, and states are counted down to −17 eV. A shell may have gaps between its marks, so its centre is a mean and needn't be a level. Weight in a distant band can pull a mark far out, and the centre too.", "Densities of states are of both spins, and are converged to about 5%, except beside narrow peaks and in dips. Those at the Fermi level are averaged over about 0.1 eV, so beside a steep edge they take in its tail.", "The rest of the states lies in shells that aren't named, such as most elements' outer s, or in no orbital, as between the atoms. Most metals' empty p shells aren't projected on, so their neighbours' counts and shares take in part of that weight.", "The d shell of Y is wide enough to take in part of the neighbours' states, so its weight in the filled states and at the Fermi level can be too high."], "caution": "The crystal's structure or ground state is in some doubt; see the notes after the results.", "structure": {"cell": {"a": 4.244}, "sites": [["Y", "1a", 0, 0, 0], ["Al", "3c", 0, 0.5, 0.5]], "relaxed_in": "r²SCAN", "starting_structure": "a calculated one from the Materials Project"}, "values": {"filled_shells": {"Y 4d": {"electrons_per_atom": 2.7, "centre_eV": -2.48, "lower_mark_eV": -5.6, "upper_mark_eV": -0.6}, "Al 3p": {"electrons_per_atom": 2.0, "centre_eV": -3.22, "lower_mark_eV": -7.1, "upper_mark_eV": -1.0}}, "states_at_the_fermi_level_per_eV_per_atom": 0.27, "mean_states_per_eV_per_atom_in_ranges_from_the_fermi_level": {"−1.5 to 0 eV": 0.33, "−0.3 to 0 eV": 0.29, "0 to 0.3 eV": 0.28, "0 to 1.5 eV": 0.41}, "shares_at_the_fermi_level_percent": {"Al 3p": 48, "Y 4d": 39, "the rest": 13}, "states_at_the_fermi_level_per_eV_per_atom_of_its_element": {"Y 4d": 0.43, "Al 3p": 0.18}}, "ground_state": {"method": "r²SCAN", "program": "our DFT code", "energy_above_hull_meV_per_atom": 29, "magnetic_order": "none"}, "notes_on_the_results": {"notes": ["Within 1.5 eV of the Fermi level the density of states, per eV and atom and averaged over about 0.1 eV, is highest (0.67) at +1.05 eV. Within 1.5 eV of the Fermi level it is lowest (0.26) at +0.35 eV.", "The remaining notes are on the crystal's structure and ground state.", "The crystal lies 29 meV per atom above another structure of this formula, one from the Materials Project in space group P6_3/mmc."]}, "run_times": {"this_property": ["Our DFT code, r²SCAN single point with density of states (4 atoms, 9×9×9 k-mesh, 16×16×16 k-mesh for the density of states): 7 s on 4 vCPUs (Intel Xeon)."]}}